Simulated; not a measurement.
{"material": "CuAu(101) on BeO(10−10) (wurtzite structure)", "family": "metal films on oxides and halides", "design": {"metal": "CuAu(101)", "substrate": "BeO(10-10)"}, "interface": "CuAu(101) on BeO(10−10) (wurtzite structure)", "metal_structure": "L1₀", "model": "A clean film on a clean face, at 0 K. It is strained to a common cell with at least six of its atoms to a layer, and never to a smaller one or a multiple of that, even where the two lattices match, so it usually meets the face at many different sites. The work of adhesion is the work to part them, or twice the metal's surface energy if that is less. The contact angle follows from it by the Young–Dupré equation.", "method": "r²SCAN+rVV10 with PAW at 450 eV, in the DFT code. The learned potential PET-MAD searched for the face's reconstruction and the film's placing, and DFT relaxed the lowest that it found, with the ceramic's lower half held and the film's outer layers rigid. There is no dipole correction. Each material's crystal and surface energy, and an insulator's band edges, were calculated once beforehand, and aren't among this design's timed runs.", "check_against_measurements": {"summary": "The work of adhesion was compared with published wetting, mostly read at second hand (Harding 1970, Ogino 1973, Li 1992, Gladkikh 2015, and others). Nearly all is of liquid drops, whose works were divided by 0.78, the median ratio of the liquids' measured tensions to the calculated surface energies. On 46 pairs, changes were 0.73 J/m² off, against 0.84 for predicting none, but changes of substrate alone were no better than predicting none, and Fe, Co and Ni on silica came out about 1 J/m² too low. So the least change is supported only for a change of metal. A single contact angle, fitted to all pairs, does better, at 0.60. Pairs that reacted in the laboratory were left out, though some are allowed here, such as Ti on MgO. The angle was not scored, and the height and the barrier are unchecked. Three pairs that were found later, on Y₂O₃ and BaTiO₃, were missed by 0.4 to 0.6 J/m², and leave those figures nearly as they are. Only 16 of the listed crystals were compared, so the rest are unchecked, as are films of Sb, Bi and compounds.", "properties": {"work of adhesion": {"bar": "missed, with an error in a change of 0.73 J/m² where at most 0.45 was allowed, and 73% of signs right where 80% were needed", "least_change_taken_as_resolved": "0.8 J/m²"}}, "failed": {"a work of adhesion's change between two substrates": "an error in a change of 0.68 J/m², against a bar of 0.45 and 0.60 for predicting no change"}}, "known_limit": "The work to part is the strained film's, while the metal's surface energy is the unstrained one. The contact angle, the cap on the work of adhesion and any interface energy therefore mix the two, and may be biased where the strain changes the film's area by over 5%, as it does in this cell. The size of that bias wasn't calculated.", "warnings": ["The film is perfectly ordered, and none of its elements is let gather at a face. Its contact angle is only formal."], "work_of_adhesion_J_per_m2": 0.56, "work_to_part_J_per_m2": 0.56, "work_to_part_before_sides_relax_J_per_m2": 0.67, "work_to_part_by_PET_MAD_J_per_m2": 0.2, "given_back_as_sides_relax_J_per_m2": {"film": 0.06, "ceramic": 0.06}, "contact_angle_degrees": 127, "metal_surface_energy_J_per_m2": 1.41, "ceramic_surface_energy_mean_of_both_faces_J_per_m2": 1.71, "first_layer_above_highest_ceramic_atom_angstrom": 2.68, "first_layer_to_nearest_ceramic_atom": {"Au–Be": {"least_angstrom": 2.96, "mean_angstrom": 3.24, "film_atoms": 5, "film_atoms_near_the_least": 3, "near_means_within_angstrom": 0.35}, "Au–O": {"least_angstrom": 2.96, "mean_angstrom": 3.13, "film_atoms": 5, "film_atoms_near_the_least": 4, "near_means_within_angstrom": 0.35}, "Cu–Be": {"least_angstrom": 2.94, "mean_angstrom": 3.17, "film_atoms": 5, "film_atoms_near_the_least": 4, "near_means_within_angstrom": 0.35}, "Cu–O": {"least_angstrom": 2.24, "mean_angstrom": 3.07, "film_atoms": 5, "film_atoms_near_the_least": 1, "near_means_within_angstrom": 0.35}}, "in_the_top_angstrom_of_a_cell_of_the_bare_face": "2 O and 2 Be", "area_angstrom2": 58.6, "film_principal_strains": [-0.033, -0.0609], "angle_as_laid_between_film_shortest_in_plane_bond_and_face_shortest_repeat_degrees": 19.8, "k_mesh": [4, 3, 1], "electron_barrier_with_HSE06_edges_eV": 5.62, "ceramic_HSE06_gap_on_its_mesh_eV": 9.63, "barrier_range_over_the_middle_atoms_eV": 0.57, "barrier_definition": "The bulk's HSE06 conduction edge, lined up on the electrostatic potential at the slab's middle atoms, less the slab's r²SCAN+rVV10 Fermi level. The range is the span of those atoms' line-ups. That span is between single sites of a thin, relaxed slab, and isn't the mean's error. In 173 test designs the innermost atoms alone moved the mean by at most about 0.25 eV.", "bulk_HSE06_and_r2SCAN_edges_seconds_on_16_CPUs": 11, "crystals": ["CuAu is indexed in P4/mmm, with a = 2.845 Å, c = 3.533 Å, as DFT relaxed it. It started from the Crystallography Open Database's entry 9004223, which PET-MAD relaxed first."], "structure_relaxed_by_PET_MAD": {"cell_angstrom": [[-5.373, 4.362, 0.0], [-2.687, -8.725, 0.0], [0.0, 0.0, 28.376]], "elements": ["Be", "Be", "Be", "Be", "Be", "O", "O", "O", "O", "O", "Be", "Be", "Be", "Be", "Be", "O", "O", "O", "O", "O", "Be", "Be", "Be", "Be", "Be", "O", "O", "O", "O", "O", "Be", "Be", "Be", "Be", "Be", "O", "O", "O", "O", "O", "Be", "Be", "Be", "Be", "Be", "O", "O", "O", "O", "O", "Be", "Be", "Be", "Be", "Be", "O", "O", "O", "O", "O", "Be", "Be", "Be", "Be", "Be", "O", "O", "O", "O", "O", "Be", "Be", "Be", "Be", "Be", "O", "O", "O", "O", "O", "Cu", "Cu", "Cu", "Cu", "Cu", "Au", "Au", "Au", "Au", "Au", "Cu", "Cu", "Cu", "Cu", "Cu", "Au", "Au", "Au", "Au", "Au", "Cu", "Cu", "Cu", "Cu", "Cu", "Au", "Au", "Au", "Au", "Au", "Cu", "Cu", "Cu", "Cu", "Cu", "Au", "Au", "Au", "Au", "Au"], "positions_angstrom": [[-2.687, -5.204, 5.75], [-2.687, -0.842, 5.75], [-5.374, -0.842, 5.75], [-5.374, 3.52, 5.75], [-5.374, -5.204, 5.75], [-2.688, -2.309, 5.5], [-2.688, 2.053, 5.5], [-5.374, 2.053, 5.5], [-2.688, -6.672, 5.5], [-5.374, -2.309, 5.5], [-4.031, -2.868, 6.079], [-4.031, 1.495, 6.079], [-1.344, -2.868, 6.079], [-4.031, -7.23, 6.079], [-6.717, -2.868, 6.079], [-4.031, -0.152, 6.15], [-6.718, -4.514, 6.15], [-1.344, -0.152, 6.15], [-4.031, -4.514, 6.15], [-6.718, -0.152, 6.15], [-4.03, -4.317, 7.84], [-4.03, 0.046, 7.84], [-1.344, -4.317, 7.84], [-1.344, 0.046, 7.84], [-6.717, -4.317, 7.84], [-4.03, -2.709, 7.819], [-4.03, 1.653, 7.819], [-1.344, -2.709, 7.819], [-4.03, -7.072, 7.819], [-6.717, -2.709, 7.819], [-2.687, -2.176, 8.544], [-5.373, -6.539, 8.544], [-5.373, 2.186, 8.544], [-2.687, -6.539, 8.544], [-5.373, -2.176, 8.544], [-2.687, -0.528, 8.544], [-5.373, -4.891, 8.544], [-5.373, 3.834, 8.544], [-2.687, -4.891, 8.544], [-5.373, -0.528, 8.544], [-2.685, -4.353, 10.132], [-2.686, 0.01, 10.13], [-5.372, 0.012, 10.126], [-2.686, -8.716, 10.126], [-5.372, -4.355, 10.126], [-2.687, -2.712, 10.144], [-2.684, 1.647, 10.142], [-5.372, 1.648, 10.14], [-2.683, -7.074, 10.146], [-5.372, -2.712, 10.144], [-4.029, -2.139, 10.826], [-4.027, 2.223, 10.819], [-1.343, -2.139, 10.82], [-4.029, -6.502, 10.826], [-6.714, -2.135, 10.825], [-4.036, -0.527, 10.863], [-6.716, -4.895, 10.846], [-1.342, -0.533, 10.848], [-4.028, -4.894, 10.848], [-6.706, -0.523, 10.866], [-4.029, -5.043, 12.553], [-4.015, -0.684, 12.558], [-6.722, -0.682, 12.569], [-1.336, -0.679, 12.553], [-6.717, -5.045, 12.548], [-4.032, -2.315, 12.543], [-4.03, 2.036, 12.524], [-1.339, -2.326, 12.535], [-4.027, -6.68, 12.54], [-6.712, -2.313, 12.534], [-2.688, -2.989, 12.985], [-2.682, 1.373, 12.985], [-5.368, 1.379, 12.962], [-2.681, -7.358, 12.96], [-5.376, -3.003, 12.952], [-2.68, -0.12, 13.143], [-5.375, -4.484, 13.146], [-5.371, 4.244, 13.151], [-2.687, -4.479, 13.149], [-5.363, -0.121, 13.247], [-8.896, -3.674, 16.057], [-12.114, -9.815, 16.06], [-8.366, -6.292, 16.027], [-12.651, -7.178, 16.038], [-7.843, -8.914, 15.407], [-9.688, -10.665, 15.901], [-10.241, -8.045, 15.932], [-9.16, -13.284, 15.908], [-10.8, -5.427, 15.92], [-11.337, -2.817, 15.892], [-9.582, -12.009, 18.259], [-10.122, -9.389, 18.279], [-6.357, -5.898, 18.261], [-10.656, -6.77, 18.267], [-11.184, -4.154, 18.278], [-12.001, -11.136, 18.378], [-12.54, -8.511, 18.368], [-8.776, -5.038, 18.367], [-7.704, -10.246, 18.3], [-8.227, -7.662, 18.28], [-9.24, -3.757, 20.66], [-12.464, -9.865, 20.66], [-8.702, -6.375, 20.66], [-7.628, -11.61, 20.66], [-8.165, -8.992, 20.66], [-10.046, -10.737, 20.66], [-10.583, -8.12, 20.66], [-6.822, -4.63, 20.66], [-11.12, -5.502, 20.66], [-6.284, -7.247, 20.66], [-10.235, -12.139, 22.876], [-10.772, -9.521, 22.876], [-7.011, -6.031, 22.876], [-11.31, -6.904, 22.876], [-6.474, -8.649, 22.876], [-9.966, -2.541, 22.876], [-7.817, -13.011, 22.876], [-9.429, -5.159, 22.876], [-8.354, -10.394, 22.876], [-8.892, -7.776, 22.876]]}, "structure_relaxed_by_DFT": {"cell_angstrom": [[-5.373, 4.362, 0.0], [-2.687, -8.725, 0.0], [0.0, 0.0, 28.376]], "elements": ["Be", "Be", "Be", "Be", "Be", "O", "O", "O", "O", "O", "Be", "Be", "Be", "Be", "Be", "O", "O", "O", "O", "O", "Be", "Be", "Be", "Be", "Be", "O", "O", "O", "O", "O", "Be", "Be", "Be", "Be", "Be", "O", "O", "O", "O", "O", "Be", "Be", "Be", "Be", "Be", "O", "O", "O", "O", "O", "Be", "Be", "Be", "Be", "Be", "O", "O", "O", "O", "O", "Be", "Be", "Be", "Be", "Be", "O", "O", "O", "O", "O", "Be", "Be", "Be", "Be", "Be", "O", "O", "O", "O", "O", "Cu", "Cu", "Cu", "Cu", "Cu", "Au", "Au", "Au", "Au", "Au", "Cu", "Cu", "Cu", "Cu", "Cu", "Au", "Au", "Au", "Au", "Au", "Cu", "Cu", "Cu", "Cu", "Cu", "Au", "Au", "Au", "Au", "Au", "Cu", "Cu", "Cu", "Cu", "Cu", "Au", "Au", "Au", "Au", "Au"], "positions_angstrom": [[-2.687, -5.204, 5.75], [-2.687, -0.842, 5.75], [-5.374, -0.842, 5.75], [-5.374, 3.52, 5.75], [-5.374, -5.204, 5.75], [-2.688, -2.309, 5.5], [-2.688, 2.053, 5.5], [-5.374, 2.053, 5.5], [-2.688, -6.672, 5.5], [-5.374, -2.309, 5.5], [-4.031, -2.868, 6.079], [-4.031, 1.495, 6.079], [-1.344, -2.868, 6.079], [-4.031, -7.23, 6.079], [-6.717, -2.868, 6.079], [-4.031, -0.152, 6.15], [-6.718, -4.514, 6.15], [-1.344, -0.152, 6.15], [-4.031, -4.514, 6.15], [-6.718, -0.152, 6.15], [-4.03, -4.317, 7.84], [-4.03, 0.046, 7.84], [-1.344, -4.317, 7.84], [-1.344, 0.046, 7.84], [-6.717, -4.317, 7.84], [-4.03, -2.709, 7.819], [-4.03, 1.653, 7.819], [-1.344, -2.709, 7.819], [-4.03, -7.072, 7.819], [-6.717, -2.709, 7.819], [-2.687, -2.176, 8.544], [-5.373, -6.539, 8.544], [-5.373, 2.186, 8.544], [-2.687, -6.539, 8.544], [-5.373, -2.176, 8.544], [-2.687, -0.528, 8.544], [-5.373, -4.891, 8.544], [-5.373, 3.834, 8.544], [-2.687, -4.891, 8.544], [-5.373, -0.528, 8.544], [-2.685, -4.356, 10.141], [-2.686, 0.008, 10.14], [-5.372, 0.009, 10.132], [-2.684, -8.718, 10.135], [-5.372, -4.357, 10.136], [-2.687, -2.712, 10.142], [-2.685, 1.647, 10.14], [-5.371, 1.649, 10.137], [-2.684, -7.074, 10.142], [-5.372, -2.713, 10.141], [-4.031, -2.147, 10.838], [-4.027, 2.216, 10.835], [-1.341, -2.147, 10.834], [-4.029, -6.511, 10.842], [-6.715, -2.143, 10.838], [-4.037, -0.529, 10.853], [-6.716, -4.896, 10.842], [-1.34, -0.536, 10.839], [-4.029, -4.898, 10.841], [-6.706, -0.525, 10.856], [-4.029, -5.035, 12.565], [-4.019, -0.674, 12.564], [-6.719, -0.673, 12.578], [-1.335, -0.67, 12.558], [-6.717, -5.035, 12.568], [-4.032, -2.311, 12.536], [-4.029, 2.041, 12.523], [-1.334, -2.322, 12.528], [-4.027, -6.676, 12.541], [-6.712, -2.311, 12.528], [-2.685, -2.974, 13.0], [-2.684, 1.385, 13.016], [-5.366, 1.391, 12.992], [-2.682, -7.34, 12.999], [-5.375, -2.987, 12.978], [-2.68, -0.113, 13.118], [-5.371, -4.473, 13.138], [-5.373, 4.254, 13.146], [-2.686, -4.467, 13.127], [-5.363, -0.113, 13.222], [-8.914, -3.7, 15.984], [-12.13, -9.835, 15.996], [-8.382, -6.315, 15.966], [-12.672, -7.193, 15.979], [-7.857, -8.937, 15.451], [-9.709, -10.686, 15.915], [-10.26, -8.067, 15.94], [-9.177, -13.306, 15.944], [-10.817, -5.448, 15.917], [-11.354, -2.84, 15.911], [-9.568, -12.008, 18.273], [-10.111, -9.392, 18.279], [-6.347, -5.902, 18.274], [-10.644, -6.77, 18.268], [-11.176, -4.161, 18.279], [-11.994, -11.139, 18.329], [-12.528, -8.514, 18.32], [-8.765, -5.035, 18.315], [-7.695, -10.249, 18.264], [-8.223, -7.66, 18.26], [-9.259, -3.75, 20.612], [-12.483, -9.857, 20.612], [-8.722, -6.367, 20.612], [-7.647, -11.602, 20.612], [-8.184, -8.985, 20.612], [-10.065, -10.73, 20.613], [-10.602, -8.112, 20.613], [-6.841, -4.622, 20.613], [-11.14, -5.495, 20.613], [-6.304, -7.24, 20.613], [-10.254, -12.131, 22.828], [-10.792, -9.514, 22.828], [-7.03, -6.024, 22.828], [-11.329, -6.896, 22.828], [-6.493, -8.642, 22.828], [-9.986, -2.534, 22.829], [-7.836, -13.004, 22.829], [-9.448, -5.152, 22.829], [-8.374, -10.386, 22.829], [-8.911, -7.769, 22.829]]}, "run_times": ["search of a film's placings with PET-MAD (120 atoms): 94 s on 16 vCPUs (AMD EPYC).", "r²SCAN+rVV10 relaxation of a slab, 5 runs (40 to 120 atoms): 46 to 324 s each on 16 vCPUs (AMD EPYC).", "r²SCAN+rVV10 levels of a slab (120 atoms): 141 s on 16 vCPUs (Intel Xeon)."]}